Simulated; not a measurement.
{"formula": "Zr2Al3", "space_group": "Fdd2", "property": "surface energy and work function", "of": {"face": "(0 1 0)", "termination": "half a plane of Al, with Zr at 0.73 Å beneath it as cut"}, "method": {"name": "r²SCAN on a slab", "program": "dft", "known_error": "In our r²SCAN tests, work functions were 0.2 eV too low on average and up to 0.7 (37 faces of 16 crystals), and five elements' mean surface energies within 21% of measurement; compounds' are untested."}, "notes": ["The surface stress is rough: in our test on one face of a metal, it went from 0.8 to 1.9 N/m with the mesh and the thickness.", "The cut leaves half of one plane on each side, and a face that ends in a whole plane can have very different values.", "The cut breaks 26.2 Zr–Al (2.88 to 3.20 Å), 7.5 Al–Al (2.64 to 2.69 Å) and 7.5 Zr–Zr (3.41 Å) bonds per nm², for the two new faces together.", "The slab is bare and stoichiometric. A learned potential (PET-OMat) chose its cut and starting positions, from which r²SCAN relaxed it. A reconstruction may have been missed, and no other thickness was tried."], "values": {"surface_energy_J_per_m2": 2.07, "work_function_eV": 3.84, "tensile_surface_stress_averaged_over_directions_N_per_m": 1.7, "outer_atoms_move_out_from_slab_middle_A": {"Al": -0.02}}, "structure": {"cell": {"a": 9.59, "b": 13.942, "c": 5.569}, "sites": [["Zr", "16b", 0.0688, 0.1973, 0], ["Al", "8a", 0, 0, 0.1404], ["Al", "16b", 0.069, 0.1156, 0.5076]], "relaxed_in": "r²SCAN", "starting_structure": "a calculated one from the Materials Project", "slab": {"atoms": 40, "thickness_A": 13.9, "surface_cell": {"a": 5.57, "b": 9.59, "gamma": 90.0}}}, "ground_state": {"method": "r²SCAN", "program": "dft", "energy_above_hull_meV_per_atom": 8, "magnetic_order": "none"}, "notes_on_the_results": {"notes": ["Another cut of this face gives 2.1 J/m², as the mean of its two sides."]}, "run_times": {"this_property": ["The learned potential PET-OMat, first guess at the structure, which DFT may not use (10 atoms): 11 s on 4 vCPUs (AMD EPYC).", "The learned potential PET-OMat, screening and relaxations of candidate slabs, 4 runs (at most 112 atoms): from 29 s (1 face) to 3.4 min (12 faces) on 16 vCPUs (Intel Xeon), summing to 5.2 min.", "r²SCAN relaxation in a fixed cell (30 atoms, 35 k-points, cell with vacuum, 5 steps): 95 s on 4 vCPUs (AMD EPYC 9R45).", "r²SCAN relaxation in a fixed cell, 2 runs (cell with vacuum): 44 s (20 atoms, 49 k-points, 5 steps) and 64 s (30 atoms, 35 k-points, 6 steps) on 16 vCPUs (Intel Xeon).", "r²SCAN relaxation in a fixed cell, 2 runs (cell with vacuum): 5 s (30 atoms, 35 k-points, 5 steps) and 5 s (40 atoms, 28 k-points, 6 steps) on one H100 GPU.", "r²SCAN single point, 7 runs: from 2.0 min (10 atoms, 1,200 k-points) to 4.4 min (30 atoms, 80 k-points, cell with vacuum) on 4 vCPUs (Intel Xeon), summing to 23 min.", "r²SCAN single point, 2 runs: 27 s (10 atoms, 10×10×10 k-mesh) and 59 s (20 atoms, 100 k-points, cell with vacuum) on 16 vCPUs (Intel Xeon).", "Together these used 3.9 vCPU-hours and 10 s of an H100.", "These runs were for 5 cuts of its faces together."]}}